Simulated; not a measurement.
{"formula": "Rb(H2S)(SH)", "space_group": "P-1", "property": "electric field gradients and quadrupole couplings", "method": {"name": "r²SCAN+rVV10", "program": "dft", "known_error": "In our tests on 74 crystals, 83 quadrupole couplings of various elements lay typically 10% from the measured ones, and within 25% four times in five, though small ones can be far off."}, "notes": ["The gradients are for atoms at rest. Vzz is the tensor's principal value of largest size. A coupling is the size of eQVzz/h, for the isotope's tabulated quadrupole moment Q (Stone, IAEA, INDC(NDS)-0833, 2021). A site's number counts its element's sites in the structure's order.", "Our tests had no ²H.", "The remaining notes are on the crystal's structure and ground state.", "The gap in r²SCAN+rVV10 is typically 20 to 30% too narrow, by our tests."], "caution": "The crystal's structure or ground state is in some doubt; see the notes after the results.", "values": {"sites": {"Rb": {"Vzz_1e21_V_per_m2": -2.62, "asymmetry": 0.16, "Vzz_axis": "at 53° to its shortest bond (to S)", "isotope": "87Rb", "quadrupole_coupling_size_MHz": 8.45, "highest_NQR_line_MHz": 4.24}, "H1": {"Vzz_1e21_V_per_m2": 1.35, "asymmetry": 0.17, "isotope": "2H", "quadrupole_coupling_size_MHz": 0.093, "highest_NQR_line_MHz": 0.074}, "H2": {"Vzz_1e21_V_per_m2": 1.75, "asymmetry": 0.13, "isotope": "2H", "quadrupole_coupling_size_MHz": 0.121, "highest_NQR_line_MHz": 0.094}, "H3": {"Vzz_1e21_V_per_m2": 2.26, "asymmetry": 0.01, "isotope": "2H", "quadrupole_coupling_size_MHz": 0.156, "highest_NQR_line_MHz": 0.118}, "S1": {"Vzz_1e21_V_per_m2": -17.5, "asymmetry": 0.7, "isotope": "33S", "quadrupole_coupling_size_MHz": 29.4, "highest_NQR_line_MHz": 15.8}, "S2": {"Vzz_1e21_V_per_m2": 17.0, "asymmetry": 0.17, "isotope": "33S", "quadrupole_coupling_size_MHz": 28.6, "highest_NQR_line_MHz": 14.4}}}, "structure": {"cell": {"a": 5.272, "b": 7.45, "c": 6.89, "alpha": 114.01, "beta": 100.53, "gamma": 105.07}, "sites": [["Rb", "2i", 0.2375, 0.1335, 0.341], ["H", "2i", 0.1519, 0.5816, 0.8375], ["H", "2i", 0.2094, 0.6353, 0.192], ["H", "2i", 0.3543, 0.3345, 0.9012], ["S", "2i", 0.0928, 0.5771, 0.3293], ["S", "2i", 0.4357, 0.1802, 0.9098]], "relaxed_in": "r²SCAN+rVV10", "starting_structure": "a calculated one from the Alexandria database"}, "ground_state": {"method": "r²SCAN+rVV10", "program": "dft", "energy_above_hull_meV_per_atom": 12, "magnetic_order": "none"}, "notes_on_the_results": {"notes": ["The remaining notes are on the crystal's structure and ground state.", "The crystal's strongest bonds, judged by their lengths, formed layers before its relaxation, and now form a three-dimensional network."]}, "run_times": {"this_property": ["r²SCAN+rVV10 single point with electric field gradients (12 atoms, 175 k-points): 10 s on 16 vCPUs (Intel Xeon)."]}}